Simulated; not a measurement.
{"series": "H₂ molecules in amorphous In–Ga–Zn oxides with In:Ga = 1:1", "what_changes": "Zn's share of the cations, and the rate of cooling where the members' names differ in it", "about": "These values are gathered from the members' own records, and the series may have further members that aren't given here. A pair of members is compared in the methods that have both. The methods disagree on it if two put it in opposite orders, each by more than any stated margin, and it's otherwise too close to tell if one is within that margin. Signs are counted likewise. A percentage is null where the mean size is within the margin. Agreement between methods doesn't show that they're right.", "quantities": [{"quantity": "the mean over sites of the formation energy at charge 0, where H₂ stays whole, in eV", "methods_and_checks": ["Plane-wave PAW DFT, in periodic amorphous cells of about 72 metal atoms that a learned potential quenched and r²SCAN relaxed. r²SCAN found the structures, and the hybrids are single points there. DD-PBE0 has 1/ε∞ of exact exchange, and HISS is a double range-separated hybrid. \"HSE06, relaxed\" is no single point, but has each structure converged again in HSE06. At each charge DFT relaxed starting structures about the site, and for a full shell that stayed there a learned potential proposed more. The lowest form at the site was taken, which needn't be the lowest in the cell. Where hops were searched, it then settled, step by step, into any lower minimum that it reaches with its electrons kept, either over less than 0.2 eV or, if that minimum is no hop away, by a way no higher than its lowest hop. Values are for the settled form unless they say otherwise. Only intact H₂ was searched, and a split pair may lie lower. Its turning is treated as a harmonic vibration, which is crude in a wide void. A formation energy has the Fermi level at the conduction edge, counts O from ½O₂ and H from ½H₂ at rest, and has Kumagai and Oba's correction for a charge's images. A level (q/q′) is the Fermi level at which those charges tie. Levels are counted from the same method's conduction edge in the perfect cell, with its atoms at rest, so a negative one is in the gap and a positive one in the band. A site that has no such form, as one that traps nothing, has no value. Two sites of a cell that give the same values, as where they lead to one form, count once. The methods share their sites, so they can agree on a difference that is only the sites' scatter, and the margin is only about one standard error of a difference. From each method's conduction edge, 29 levels lay on average 0.57 eV higher in r²SCAN than in the RPA with G₀W₀'s edge, and 0.40 higher in HSE06 (19 and 14% of G₀W₀'s gap). DD-PBE0's and HISS's differed from the RPA's by 2 and 5% of it (root mean squares), though their gaps are 17% wider. In a larger sample r²SCAN's offset from the RPA was about 60% greater in Ga₂O₃ than in In-rich films, and HSE06's 35% (from seven and eight levels), so both probably understate a fall in levels with Ga. Shallow forms may ionise in a larger cell, and are commonest in films with little Ga. We found no measured energy of H₂ in such a film, so that is unchecked. In crystalline ZnO, r²SCAN's harmonic H–H stretch was 1.4% under the one that measured lines imply."], "members": [{"member": "In:Ga:Zn = 1:1:0, cooled at 10 K/ps", "note": "Over 7 of 8 sites, with a standard error of about 0.07.", "r²SCAN": 0.19, "HSE06": 0.29, "DD-PBE0": 0.28, "HISS": 0.23, "HSE06, relaxed": 0.3}, {"member": "In:Ga:Zn = 2:2:1, cooled at 10 K/ps", "note": "Over 8 of 8 sites, with a standard error of about 0.04.", "r²SCAN": 0.09, "HSE06": 0.21, "DD-PBE0": 0.19, "HISS": 0.16, "HSE06, relaxed": 0.21}, {"member": "In:Ga:Zn = 1:1:1, cooled at 10 K/ps", "note": "Over 8 of 8 sites, with a standard error of about 0.03.", "r²SCAN": 0.09, "HSE06": 0.2, "DD-PBE0": 0.18, "HISS": 0.14, "HSE06, relaxed": 0.2}, {"member": "In:Ga:Zn = 1:1:2, cooled at 30 K/ps", "note": "Over 7 of 8 sites, with a standard error of about 0.06.", "r²SCAN": 0.11, "HSE06": 0.21, "DD-PBE0": 0.2, "HISS": 0.15, "HSE06, relaxed": 0.21}, {"member": "In:Ga:Zn = 1:1:4, cooled at 10 K/ps", "note": "Over 6 of 6 sites, with a standard error of about 0.05.", "r²SCAN": 0.11, "HSE06": 0.23, "DD-PBE0": 0.21, "HISS": 0.16, "HSE06, relaxed": 0.23}], "agreement": {"margin": 0.1, "all methods": {"on_each_member's_sign": {"agree": 3, "disagree": 0, "too_close_to_tell": 2}, "on_each_pair's_order": {"agree": 0, "disagree": 0, "too_close_to_tell": 10}}, "HSE06 against r²SCAN": {"on_each_member's_sign": {"agree": 3, "disagree": 0, "too_close_to_tell": 2}, "on_each_pair's_order": {"agree": 0, "disagree": 0, "too_close_to_tell": 10}, "mean_difference": 0.11, "mean_absolute_difference_as_percent_of_the_mean_size": 93.2, "mean_absolute_difference_in_changes_between_members_as_percent_of_their_mean_size": null}, "DD-PBE0 against r²SCAN": {"on_each_member's_sign": {"agree": 3, "disagree": 0, "too_close_to_tell": 2}, "on_each_pair's_order": {"agree": 0, "disagree": 0, "too_close_to_tell": 10}, "mean_difference": 0.094, "mean_absolute_difference_as_percent_of_the_mean_size": 79.7, "mean_absolute_difference_in_changes_between_members_as_percent_of_their_mean_size": null}, "HISS against r²SCAN": {"on_each_member's_sign": {"agree": 3, "disagree": 0, "too_close_to_tell": 2}, "on_each_pair's_order": {"agree": 0, "disagree": 0, "too_close_to_tell": 10}, "mean_difference": 0.05, "mean_absolute_difference_as_percent_of_the_mean_size": 42.4, "mean_absolute_difference_in_changes_between_members_as_percent_of_their_mean_size": null}, "HSE06, relaxed against r²SCAN": {"on_each_member's_sign": {"agree": 3, "disagree": 0, "too_close_to_tell": 2}, "on_each_pair's_order": {"agree": 0, "disagree": 0, "too_close_to_tell": 10}, "mean_difference": 0.112, "mean_absolute_difference_as_percent_of_the_mean_size": 94.9, "mean_absolute_difference_in_changes_between_members_as_percent_of_their_mean_size": null}}}, {"quantity": "the mean over sites of the barrier of the lowest hop found at charge 0 (from H₂ to one H on metal and a hydroxyl), in eV", "methods_and_checks": ["Plane-wave PAW DFT, in periodic amorphous cells of about 72 metal atoms that a learned potential quenched and r²SCAN relaxed. r²SCAN found the structures, and the hybrids are single points there. DD-PBE0 has 1/ε∞ of exact exchange, and HISS is a double range-separated hybrid. \"HSE06, relaxed\" is no single point, but has each structure converged again in HSE06. At each charge DFT relaxed starting structures about the site, and for a full shell that stayed there a learned potential proposed more. The lowest form at the site was taken, which needn't be the lowest in the cell. Where hops were searched, it then settled, step by step, into any lower minimum that it reaches with its electrons kept, either over less than 0.2 eV or, if that minimum is no hop away, by a way no higher than its lowest hop. Values are for the settled form unless they say otherwise. Only intact H₂ was searched, and a split pair may lie lower. Its turning is treated as a harmonic vibration, which is crude in a wide void. A hop moves an O or H by over 1.5 Å to another site, or changes what an H is bonded to. It keeps any trapped electrons at every minimum and saddle on its way, and in r²SCAN has a barrier back of at least 0.15 eV. Its barrier is r²SCAN's highest saddle over the start, with no zero-point energy or correction for images. Where it has several, those within 0.1 eV of that one were tested too, and some lower ones, as where its prefactor is large. Its rate adds the waiting time over any of them that lengthens the wait by a quarter or more in some method. An untested one may still be the slowest. A rate is along that one way, and counts no time in any minimum but the start. A hop's end may fall further. A single hop may be undone, so these aren't the activation energies of diffusion. A hop is a site's lowest of its sort in r²SCAN, even where the defect would sooner ionise. A site has no value where none of that sort was converged, and may have none where its search suggests a lower one, so those that have one needn't be typical. Nor has it one in a method in which the hop is shallow, with a filled level at its start or a counted saddle over the conduction edge or within 0.3 eV of it. Two sites of a cell that give the same values, as where they lead to one form, count once. The methods share their sites, so they can agree on a difference that is only the sites' scatter, and the margin is only about one standard error of a difference. Against the RPA at the same structures, 36 barriers of defects with H were on average 12% lower in r²SCAN, and 7 to 8% in HSE06 and DD-PBE0, while HISS's scattered by 12%. For 24 of bare vacancies, the root mean square difference was 5% in HSE06 and DD-PBE0, 10% in r²SCAN and 14% in HISS. Converged again in cells eight times as large, in r²SCAN at the lower cutoff, 61 barriers moved by 0.10 eV (root mean square; 12% of their mean), and most where the defect rearranges the film widely. Nine more had saddles whose filled level lay over r²SCAN's conduction edge or within 0.3 eV of it, and at least four of those ionised. Even with their electrons kept at the defect, the nine fell by 25% on average (17% in HSE06 at those structures), and two by over 75%. We found no measured barrier or rate that is known to be this defect's, so these values are unchecked. Models of films' anneals and transistors' drift that were built on like calculations have missed their tests against measurements."], "members": [{"member": "In:Ga:Zn = 1:1:0, cooled at 10 K/ps", "note": "Over 7 of 8 sites, with a standard error of about 0.05.", "HSE06": 0.53, "DD-PBE0": 0.54, "HSE06, relaxed": 0.53}, {"member": "In:Ga:Zn = 2:2:1, cooled at 10 K/ps", "note": "Over 8 of 8 sites, with a standard error of about 0.11.", "r²SCAN": 0.68, "HSE06": 0.7, "DD-PBE0": 0.71, "HISS": 0.79, "HSE06, relaxed": 0.7}, {"member": "In:Ga:Zn = 1:1:1, cooled at 10 K/ps", "note": "Over 8 of 8 sites, with a standard error of about 0.05.", "r²SCAN": 0.51, "HSE06": 0.5, "DD-PBE0": 0.52, "HISS": 0.58, "HSE06, relaxed": 0.5}, {"member": "In:Ga:Zn = 1:1:2, cooled at 30 K/ps", "note": "Over 7 of 8 sites, with a standard error of about 0.03.", "r²SCAN": 0.5, "HSE06": 0.51, "DD-PBE0": 0.52, "HSE06, relaxed": 0.51}, {"member": "In:Ga:Zn = 1:1:4, cooled at 10 K/ps", "note": "Over 6 of 6 sites, with a standard error of about 0.08.", "r²SCAN": 0.38, "HSE06": 0.4, "DD-PBE0": 0.42, "HISS": 0.51, "HSE06, relaxed": 0.4}]}, {"quantity": "the mean over sites of log10 of the rate per second of the lowest hop found at charge 0 (from H₂ to one H on metal and a hydroxyl), at 400 °C", "methods_and_checks": ["Plane-wave PAW DFT, in periodic amorphous cells of about 72 metal atoms that a learned potential quenched and r²SCAN relaxed. r²SCAN found the structures, and the hybrids are single points there. DD-PBE0 has 1/ε∞ of exact exchange, and HISS is a double range-separated hybrid. \"HSE06, relaxed\" is no single point, but has each structure converged again in HSE06. At each charge DFT relaxed starting structures about the site, and for a full shell that stayed there a learned potential proposed more. The lowest form at the site was taken, which needn't be the lowest in the cell. Where hops were searched, it then settled, step by step, into any lower minimum that it reaches with its electrons kept, either over less than 0.2 eV or, if that minimum is no hop away, by a way no higher than its lowest hop. Values are for the settled form unless they say otherwise. Only intact H₂ was searched, and a split pair may lie lower. Its turning is treated as a harmonic vibration, which is crude in a wide void. A hop moves an O or H by over 1.5 Å to another site, or changes what an H is bonded to. It keeps any trapped electrons at every minimum and saddle on its way, and in r²SCAN has a barrier back of at least 0.15 eV. Its barrier is r²SCAN's highest saddle over the start, with no zero-point energy or correction for images. Where it has several, those within 0.1 eV of that one were tested too, and some lower ones, as where its prefactor is large. Its rate adds the waiting time over any of them that lengthens the wait by a quarter or more in some method. An untested one may still be the slowest. A rate is along that one way, and counts no time in any minimum but the start. A hop's end may fall further. A single hop may be undone, so these aren't the activation energies of diffusion. A hop is a site's lowest of its sort in r²SCAN, even where the defect would sooner ionise. A site has no value where none of that sort was converged, and may have none where its search suggests a lower one, so those that have one needn't be typical. Nor has it one in a method in which the hop is shallow, with a filled level at its start or a counted saddle over the conduction edge or within 0.3 eV of it. Rates are from harmonic transition-state theory with quantum modes and no thermal expansion, times Skodje and Truhlar's tunnelling factor for a parabolic barrier. A prefactor is one saddle's rate divided by exp(−barrier/kT), so it includes the zero-point energy, which the barrier leaves out. Every method's rate has r²SCAN's prefactor, in which any other mode within 15 cm⁻¹ of zero counts as 15. Two sites of a cell that give the same values, as where they lead to one form, count once. The methods share their sites, so they can agree on a difference that is only the sites' scatter, and the margin is only about one standard error of a difference. Against the RPA at the same structures, 36 barriers of defects with H were on average 12% lower in r²SCAN, and 7 to 8% in HSE06 and DD-PBE0, while HISS's scattered by 12%. For 24 of bare vacancies, the root mean square difference was 5% in HSE06 and DD-PBE0, 10% in r²SCAN and 14% in HISS. Converged again in cells eight times as large, in r²SCAN at the lower cutoff, 61 barriers moved by 0.10 eV (root mean square; 12% of their mean), and most where the defect rearranges the film widely. Nine more had saddles whose filled level lay over r²SCAN's conduction edge or within 0.3 eV of it, and at least four of those ionised. Even with their electrons kept at the defect, the nine fell by 25% on average (17% in HSE06 at those structures), and two by over 75%. We found no measured barrier or rate that is known to be this defect's, so these values are unchecked. Models of films' anneals and transistors' drift that were built on like calculations have missed their tests against measurements."], "members": [{"member": "In:Ga:Zn = 1:1:0, cooled at 10 K/ps", "note": "Over 7 of 8 sites, with a standard error of about 0.23.", "r²SCAN": 7.8, "HSE06": 8.0, "DD-PBE0": 8.0, "HISS": 7.5, "HSE06, relaxed": 8.0}, {"member": "In:Ga:Zn = 2:2:1, cooled at 10 K/ps", "note": "Over 8 of 8 sites, with a standard error of about 0.76.", "r²SCAN": 7.3, "HSE06": 7.3, "DD-PBE0": 7.2, "HISS": 6.6, "HSE06, relaxed": 7.3}, {"member": "In:Ga:Zn = 1:1:1, cooled at 10 K/ps", "note": "Over 8 of 8 sites, with a standard error of about 0.47.", "r²SCAN": 8.7, "HSE06": 8.7, "DD-PBE0": 8.7, "HISS": 8.2, "HSE06, relaxed": 8.7}, {"member": "In:Ga:Zn = 1:1:2, cooled at 30 K/ps", "note": "Over 7 of 8 sites, with a standard error of about 0.52.", "r²SCAN": 8.4, "HSE06": 8.3, "DD-PBE0": 8.3, "HISS": 7.8, "HSE06, relaxed": 8.3}, {"member": "In:Ga:Zn = 1:1:4, cooled at 10 K/ps", "note": "Over 6 of 6 sites, with a standard error of about 0.46.", "r²SCAN": 9.7, "HSE06": 9.5, "DD-PBE0": 9.4, "HISS": 8.7, "HSE06, relaxed": 9.5}], "agreement": {"margin": 1.07, "all methods": {"on_each_member's_sign": {"agree": 5, "disagree": 0}, "on_each_pair's_order": {"agree": 3, "disagree": 0, "too_close_to_tell": 7}}, "HSE06 against r²SCAN": {"on_each_member's_sign": {"agree": 5, "disagree": 0}, "on_each_pair's_order": {"agree": 4, "disagree": 0, "too_close_to_tell": 6}, "mean_difference": -0.02, "mean_absolute_difference_as_percent_of_the_mean_size": 1.2, "mean_absolute_difference_in_changes_between_members_as_percent_of_their_mean_size": 15.8}, "DD-PBE0 against r²SCAN": {"on_each_member's_sign": {"agree": 5, "disagree": 0}, "on_each_pair's_order": {"agree": 5, "disagree": 0, "too_close_to_tell": 5}, "mean_difference": -0.06, "mean_absolute_difference_as_percent_of_the_mean_size": 1.7, "mean_absolute_difference_in_changes_between_members_as_percent_of_their_mean_size": 19.3}, "HISS against r²SCAN": {"on_each_member's_sign": {"agree": 5, "disagree": 0}, "on_each_pair's_order": {"agree": 4, "disagree": 0, "too_close_to_tell": 6}, "mean_difference": -0.62, "mean_absolute_difference_as_percent_of_the_mean_size": 7.4, "mean_absolute_difference_in_changes_between_members_as_percent_of_their_mean_size": 28.1}, "HSE06, relaxed against r²SCAN": {"on_each_member's_sign": {"agree": 5, "disagree": 0}, "on_each_pair's_order": {"agree": 4, "disagree": 0, "too_close_to_tell": 6}, "mean_difference": -0.02, "mean_absolute_difference_as_percent_of_the_mean_size": 1.2, "mean_absolute_difference_in_changes_between_members_as_percent_of_their_mean_size": 15.8}}}, {"quantity": "the mean over sites of the barrier of the lowest hop found at charge 0 (H₂ moves to another place), in eV", "methods_and_checks": ["Plane-wave PAW DFT, in periodic amorphous cells of about 72 metal atoms that a learned potential quenched and r²SCAN relaxed. r²SCAN found the structures, and the hybrids are single points there. DD-PBE0 has 1/ε∞ of exact exchange, and HISS is a double range-separated hybrid. \"HSE06, relaxed\" is no single point, but has each structure converged again in HSE06. At each charge DFT relaxed starting structures about the site, and for a full shell that stayed there a learned potential proposed more. The lowest form at the site was taken, which needn't be the lowest in the cell. Where hops were searched, it then settled, step by step, into any lower minimum that it reaches with its electrons kept, either over less than 0.2 eV or, if that minimum is no hop away, by a way no higher than its lowest hop. Values are for the settled form unless they say otherwise. Only intact H₂ was searched, and a split pair may lie lower. Its turning is treated as a harmonic vibration, which is crude in a wide void. A hop moves an O or H by over 1.5 Å to another site, or changes what an H is bonded to. It keeps any trapped electrons at every minimum and saddle on its way, and in r²SCAN has a barrier back of at least 0.15 eV. Its barrier is r²SCAN's highest saddle over the start, with no zero-point energy or correction for images. Where it has several, those within 0.1 eV of that one were tested too, and some lower ones, as where its prefactor is large. Its rate adds the waiting time over any of them that lengthens the wait by a quarter or more in some method. An untested one may still be the slowest. A rate is along that one way, and counts no time in any minimum but the start. A hop's end may fall further. A single hop may be undone, so these aren't the activation energies of diffusion. A hop is a site's lowest of its sort in r²SCAN, even where the defect would sooner ionise. A site has no value where none of that sort was converged, and may have none where its search suggests a lower one, so those that have one needn't be typical. Nor has it one in a method in which the hop is shallow, with a filled level at its start or a counted saddle over the conduction edge or within 0.3 eV of it. Two sites of a cell that give the same values, as where they lead to one form, count once. The methods share their sites, so they can agree on a difference that is only the sites' scatter, and the margin is only about one standard error of a difference. Against the RPA at the same structures, 36 barriers of defects with H were on average 12% lower in r²SCAN, and 7 to 8% in HSE06 and DD-PBE0, while HISS's scattered by 12%. For 24 of bare vacancies, the root mean square difference was 5% in HSE06 and DD-PBE0, 10% in r²SCAN and 14% in HISS. Converged again in cells eight times as large, in r²SCAN at the lower cutoff, 61 barriers moved by 0.10 eV (root mean square; 12% of their mean), and most where the defect rearranges the film widely. Nine more had saddles whose filled level lay over r²SCAN's conduction edge or within 0.3 eV of it, and at least four of those ionised. Even with their electrons kept at the defect, the nine fell by 25% on average (17% in HSE06 at those structures), and two by over 75%. We found no measured barrier or rate that is known to be this defect's, so these values are unchecked. Models of films' anneals and transistors' drift that were built on like calculations have missed their tests against measurements."], "members": [{"member": "In:Ga:Zn = 1:1:0, cooled at 10 K/ps", "note": "Over 7 of 8 sites, with a standard error of about 0.15.", "r²SCAN": 0.95, "HSE06": 0.93, "DD-PBE0": 0.93, "HISS": 0.96, "HSE06, relaxed": 0.93}, {"member": "In:Ga:Zn = 2:2:1, cooled at 10 K/ps", "note": "Over 6 of 8 sites, with a standard error of about 0.05.", "r²SCAN": 0.62, "HSE06": 0.62, "DD-PBE0": 0.62, "HISS": 0.63, "HSE06, relaxed": 0.62}, {"member": "In:Ga:Zn = 1:1:1, cooled at 10 K/ps", "note": "Over 8 of 8 sites, with a standard error of about 0.16.", "r²SCAN": 0.91, "HSE06": 0.91, "DD-PBE0": 0.91, "HISS": 0.94, "HSE06, relaxed": 0.91}, {"member": "In:Ga:Zn = 1:1:2, cooled at 30 K/ps", "note": "Over 7 of 8 sites, with a standard error of about 0.17.", "r²SCAN": 0.89, "HSE06": 0.9, "DD-PBE0": 0.9, "HISS": 0.93, "HSE06, relaxed": 0.9}, {"member": "In:Ga:Zn = 1:1:4, cooled at 10 K/ps", "note": "Over 6 of 6 sites, with a standard error of about 0.10.", "r²SCAN": 0.88, "HSE06": 0.87, "DD-PBE0": 0.87, "HISS": 0.89, "HSE06, relaxed": 0.87}], "agreement": {"margin": 0.24, "all methods": {"on_each_member's_sign": {"agree": 5, "disagree": 0}, "on_each_pair's_order": {"agree": 4, "disagree": 0, "too_close_to_tell": 6}}, "HSE06 against r²SCAN": {"on_each_member's_sign": {"agree": 5, "disagree": 0}, "on_each_pair's_order": {"agree": 4, "disagree": 0, "too_close_to_tell": 6}, "mean_difference": -0.004, "mean_absolute_difference_as_percent_of_the_mean_size": 0.9, "mean_absolute_difference_in_changes_between_members_as_percent_of_their_mean_size": null}, "DD-PBE0 against r²SCAN": {"on_each_member's_sign": {"agree": 5, "disagree": 0}, "on_each_pair's_order": {"agree": 4, "disagree": 0, "too_close_to_tell": 6}, "mean_difference": -0.004, "mean_absolute_difference_as_percent_of_the_mean_size": 0.9, "mean_absolute_difference_in_changes_between_members_as_percent_of_their_mean_size": null}, "HISS against r²SCAN": {"on_each_member's_sign": {"agree": 5, "disagree": 0}, "on_each_pair's_order": {"agree": 4, "disagree": 0, "too_close_to_tell": 6}, "mean_difference": 0.02, "mean_absolute_difference_as_percent_of_the_mean_size": 2.4, "mean_absolute_difference_in_changes_between_members_as_percent_of_their_mean_size": null}, "HSE06, relaxed against r²SCAN": {"on_each_member's_sign": {"agree": 5, "disagree": 0}, "on_each_pair's_order": {"agree": 4, "disagree": 0, "too_close_to_tell": 6}, "mean_difference": -0.004, "mean_absolute_difference_as_percent_of_the_mean_size": 0.9, "mean_absolute_difference_in_changes_between_members_as_percent_of_their_mean_size": null}}}, {"quantity": "the mean over sites of log10 of the rate per second of the lowest hop found at charge 0 (H₂ moves to another place), at 400 °C", "methods_and_checks": ["Plane-wave PAW DFT, in periodic amorphous cells of about 72 metal atoms that a learned potential quenched and r²SCAN relaxed. r²SCAN found the structures, and the hybrids are single points there. DD-PBE0 has 1/ε∞ of exact exchange, and HISS is a double range-separated hybrid. \"HSE06, relaxed\" is no single point, but has each structure converged again in HSE06. At each charge DFT relaxed starting structures about the site, and for a full shell that stayed there a learned potential proposed more. The lowest form at the site was taken, which needn't be the lowest in the cell. Where hops were searched, it then settled, step by step, into any lower minimum that it reaches with its electrons kept, either over less than 0.2 eV or, if that minimum is no hop away, by a way no higher than its lowest hop. Values are for the settled form unless they say otherwise. Only intact H₂ was searched, and a split pair may lie lower. Its turning is treated as a harmonic vibration, which is crude in a wide void. A hop moves an O or H by over 1.5 Å to another site, or changes what an H is bonded to. It keeps any trapped electrons at every minimum and saddle on its way, and in r²SCAN has a barrier back of at least 0.15 eV. Its barrier is r²SCAN's highest saddle over the start, with no zero-point energy or correction for images. Where it has several, those within 0.1 eV of that one were tested too, and some lower ones, as where its prefactor is large. Its rate adds the waiting time over any of them that lengthens the wait by a quarter or more in some method. An untested one may still be the slowest. A rate is along that one way, and counts no time in any minimum but the start. A hop's end may fall further. A single hop may be undone, so these aren't the activation energies of diffusion. A hop is a site's lowest of its sort in r²SCAN, even where the defect would sooner ionise. A site has no value where none of that sort was converged, and may have none where its search suggests a lower one, so those that have one needn't be typical. Nor has it one in a method in which the hop is shallow, with a filled level at its start or a counted saddle over the conduction edge or within 0.3 eV of it. Rates are from harmonic transition-state theory with quantum modes and no thermal expansion, times Skodje and Truhlar's tunnelling factor for a parabolic barrier. A prefactor is one saddle's rate divided by exp(−barrier/kT), so it includes the zero-point energy, which the barrier leaves out. Every method's rate has r²SCAN's prefactor, in which any other mode within 15 cm⁻¹ of zero counts as 15. Two sites of a cell that give the same values, as where they lead to one form, count once. The methods share their sites, so they can agree on a difference that is only the sites' scatter, and the margin is only about one standard error of a difference. Against the RPA at the same structures, 36 barriers of defects with H were on average 12% lower in r²SCAN, and 7 to 8% in HSE06 and DD-PBE0, while HISS's scattered by 12%. For 24 of bare vacancies, the root mean square difference was 5% in HSE06 and DD-PBE0, 10% in r²SCAN and 14% in HISS. Converged again in cells eight times as large, in r²SCAN at the lower cutoff, 61 barriers moved by 0.10 eV (root mean square; 12% of their mean), and most where the defect rearranges the film widely. Nine more had saddles whose filled level lay over r²SCAN's conduction edge or within 0.3 eV of it, and at least four of those ionised. Even with their electrons kept at the defect, the nine fell by 25% on average (17% in HSE06 at those structures), and two by over 75%. We found no measured barrier or rate that is known to be this defect's, so these values are unchecked. Models of films' anneals and transistors' drift that were built on like calculations have missed their tests against measurements."], "members": [{"member": "In:Ga:Zn = 1:1:0, cooled at 10 K/ps", "note": "Over 6 of 8 sites, with a standard error of about 1.45.", "r²SCAN": 4.9, "HSE06": 5.1, "DD-PBE0": 5.1, "HISS": 5.0, "HSE06, relaxed": 5.1}, {"member": "In:Ga:Zn = 2:2:1, cooled at 10 K/ps", "note": "Over 6 of 8 sites, with a standard error of about 0.58.", "r²SCAN": 7.8, "HSE06": 7.9, "DD-PBE0": 7.9, "HISS": 7.8, "HSE06, relaxed": 7.9}, {"member": "In:Ga:Zn = 1:1:1, cooled at 10 K/ps", "note": "Over 8 of 8 sites, with a standard error of about 1.25.", "r²SCAN": 5.5, "HSE06": 5.5, "DD-PBE0": 5.5, "HISS": 5.3, "HSE06, relaxed": 5.5}, {"member": "In:Ga:Zn = 1:1:2, cooled at 30 K/ps", "note": "Over 7 of 8 sites, with a standard error of about 1.41.", "r²SCAN": 5.5, "HSE06": 5.4, "DD-PBE0": 5.4, "HISS": 5.2, "HSE06, relaxed": 5.4}, {"member": "In:Ga:Zn = 1:1:4, cooled at 10 K/ps", "note": "Over 6 of 6 sites, with a standard error of about 0.83.", "r²SCAN": 5.4, "HSE06": 5.4, "DD-PBE0": 5.4, "HISS": 5.3, "HSE06, relaxed": 5.4}], "agreement": {"margin": 2.06, "all methods": {"on_each_member's_sign": {"agree": 5, "disagree": 0}, "on_each_pair's_order": {"agree": 4, "disagree": 0, "too_close_to_tell": 6}}, "HSE06 against r²SCAN": {"on_each_member's_sign": {"agree": 5, "disagree": 0}, "on_each_pair's_order": {"agree": 4, "disagree": 0, "too_close_to_tell": 6}, "mean_difference": 0.04, "mean_absolute_difference_as_percent_of_the_mean_size": 1.4, "mean_absolute_difference_in_changes_between_members_as_percent_of_their_mean_size": null}, "DD-PBE0 against r²SCAN": {"on_each_member's_sign": {"agree": 5, "disagree": 0}, "on_each_pair's_order": {"agree": 4, "disagree": 0, "too_close_to_tell": 6}, "mean_difference": 0.04, "mean_absolute_difference_as_percent_of_the_mean_size": 1.4, "mean_absolute_difference_in_changes_between_members_as_percent_of_their_mean_size": null}, "HISS against r²SCAN": {"on_each_member's_sign": {"agree": 5, "disagree": 0}, "on_each_pair's_order": {"agree": 4, "disagree": 0, "too_close_to_tell": 6}, "mean_difference": -0.1, "mean_absolute_difference_as_percent_of_the_mean_size": 2.4, "mean_absolute_difference_in_changes_between_members_as_percent_of_their_mean_size": null}, "HSE06, relaxed against r²SCAN": {"on_each_member's_sign": {"agree": 5, "disagree": 0}, "on_each_pair's_order": {"agree": 4, "disagree": 0, "too_close_to_tell": 6}, "mean_difference": 0.04, "mean_absolute_difference_as_percent_of_the_mean_size": 1.4, "mean_absolute_difference_in_changes_between_members_as_percent_of_their_mean_size": null}}}]}